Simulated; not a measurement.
{"film": "amorphous In–Ga–Zn oxide (In:Ga:Zn = 2:1:3)", "defect": "none", "method": "Plane-wave PAW DFT in VASP 6.6.1, with the potentials In_d, Ga_d_GW, Zn, O and H, at 450 eV, in a periodic amorphous cell of about 72 metal atoms, made self-consistent at the one k-point (¼, ¼, ¼). Each run begins with a rough one in PBEsol, which in a charged cell gives a BRMIX warning, as it starts from neutral atoms. Every run is a single point at a structure that r²SCAN relaxed in our DFT code, in a cell that a learned potential had quenched. r²SCAN and LAK are meta-GGAs, and HSE06 is a screened hybrid. A quadrupole coupling, as NMR sees it, is C_Q = eQV_zz/h, where V_zz is the largest principal value in size of the electric field gradient at the nucleus, with the atoms at rest and no spin. η is that tensor's asymmetry, from 0 to 1, and near 1 the sign of C_Q means little. Q is 2.85783 for ²H, −25.58 for ¹⁷O, 772 for ¹¹⁵In, 107 for ⁷¹Ga and 122 for ⁶⁷Zn, in mb (Pyykkö, Mol. Phys. 116, 1328, 2018), the last good to 8%. The cores are frozen, so their polarisation is left out. Semicore r²SCAN frees the s and p shells under the metals' d shells, with their _sv_GW potentials at 520 eV. In, Ga and Zn count as bonded to O within 2.65, 2.35 and 2.5 Å, and to H within 2.45, 2.2 and 2.25, and H to O within 1.3.", "film's_making": "The film is modelled by 7 cubic, periodic and stoichiometric cells of 162 atoms, with no surface and no hydrogen of their own. A learned potential cooled each from a melt, at 10 K/ps from 1,900 to 700 K, at no pressure. 3 more of this film's cells were dropped for beginning to crystallise. r²SCAN relaxed the cells to zero pressure, though a cube keeps a shear stress of about 1 GPa, and aged them: it put a vacancy (neutral, and +2) or a proton at each O, or a hydride beside each metal atom, relaxed, undid that and relaxed again, and kept any form that was over 0.04 eV lower with no O–O or metal–metal bond. A wider search can still find lower ones. A sputtered or ALD film isn't made so, and its structure may differ.", "known_errors": "Against PySCF's r²SCAN with all electrons in 11 small molecules, the gradients at In, Ga and Zn were on average 10 to 12% too small with the usual potentials, and 2 to 4% with semicore ones, which free the next s and p shells. With either they were about 4% too small at O, and 3% too large at H. In four cells of amorphous InGaZnO₄, semicore potentials raised In's by 10%, Ga's by 9% and Zn's by 4%. No value here is corrected for that. In five defects' cells with the usual potentials, a cutoff of 600 eV or four k-points moved an element's in r²SCAN by under 1% on average. No larger cell was tried, and no second code has repeated a film.", "lab_check": "Against seven measured couplings of Zn, Ga and O in crystalline oxides and hydroxides, r²SCAN's median miss was 20%, which misses our bar of 15%, LAK's 20% and HSE06's 18%. r²SCAN's were 20 to 26% too small at three Ga, 43% at the one Zn, and up to 17% too large at three O. With semicore potentials, which we tried afterwards, its median miss was 18%. We found none at In or H, or in a film.", "series": "Quadrupole couplings: perfect cells of amorphous In–Ga–Zn oxide (In:Ga:Zn = 2:1:3)", "cell": {"name": "cell 3", "atoms": "In24 Ga12 Zn36 O90", "side_Å": 12.69, "film's_density_g/cm³": 6.06}, "¹¹⁵In": {"columns": "the atom (and its neighbours), its shortest and longest bonds in Å, C_Q in MHz in r²SCAN, LAK, HSE06 and semicore r²SCAN, and η in r²SCAN", "rows": ["0 (5 O) 2.05 2.49 -177 -176 -187 -193 0.60", "1 (4 O) 2.04 2.10 -153 -151 -164 -176 0.75", "2 (6 O) 2.13 2.25 153 151 161 168 0.82", "3 (6 O) 2.10 2.39 140 139 148 153 0.61", "4 (5 O) 2.10 2.18 206 204 216 233 0.62", "5 (6 O) 2.14 2.26 152 150 161 168 0.37", "6 (6 O) 2.10 2.30 -141 -141 -150 -157 0.53", "7 (6 O) 2.06 2.54 349 346 366 374 0.47", "8 (5 O) 2.06 2.37 195 193 211 216 0.40", "9 (5 O) 2.05 2.27 -139 -138 -147 -148 0.48", "10 (6 O) 2.12 2.30 168 166 177 182 0.50", "11 (5 O) 2.09 2.32 -169 -167 -179 -184 0.13", "12 (6 O) 2.10 2.37 190 188 198 211 0.93", "13 (6 O) 2.06 2.63 323 321 342 349 0.95", "14 (6 O) 2.09 2.39 -199 -198 -211 -215 0.77", "15 (5 O) 2.08 2.25 102 102 111 127 0.67", "16 (6 O) 2.08 2.41 196 195 207 207 0.48", "17 (6 O) 2.11 2.24 -172 -171 -182 -178 0.67", "18 (6 O) 2.12 2.30 221 220 232 229 0.09", "19 (6 O) 2.09 2.52 211 210 221 230 0.60", "20 (5 O) 2.04 2.28 -216 -214 -227 -233 0.87", "21 (5 O) 2.09 2.22 69 70 72 89 0.24", "22 (4 O) 2.04 2.17 184 180 195 200 0.59", "23 (6 O) 2.13 2.36 116 115 -121 -123 0.97"], "mean_size_of_C_Q_MHz": {"all": {"r²SCAN": 181, "LAK": 179, "HSE06": 191, "semicore r²SCAN": 198}, "the 8 with 5 O": {"r²SCAN": 159, "LAK": 158, "HSE06": 169, "semicore r²SCAN": 178}, "the 14 with 6 O": {"r²SCAN": 195, "LAK": 194, "HSE06": 205, "semicore r²SCAN": 210}}}, "⁷¹Ga": {"columns": "the atom (and its neighbours), its shortest and longest bonds in Å, C_Q in MHz in r²SCAN, LAK, HSE06 and semicore r²SCAN, and η in r²SCAN", "rows": ["24 (4 O) 1.82 1.89 -11.7 -11.7 -12.2 -12.8 0.72", "25 (4 O) 1.82 1.89 -21.9 -22.0 -22.7 -24.0 0.88", "26 (5 O) 1.88 2.11 -5.7 -5.8 -6.0 -5.7 0.89", "27 (4 O) 1.81 1.84 9.5 9.4 9.7 10.6 0.88", "28 (5 O) 1.90 2.00 22.1 22.4 22.8 23.3 0.26", "29 (4 O) 1.84 1.91 13.5 13.5 14.1 14.7 0.61", "30 (4 O) 1.79 1.88 -12.9 -13.0 -13.4 -13.5 0.89", "31 (4 O) 1.83 1.88 12.6 12.7 12.8 12.9 0.45", "32 (4 O) 1.82 1.87 -14.0 -13.9 -14.6 -15.0 0.69", "33 (4 O) 1.85 1.89 -16.4 -16.5 -17.2 -17.9 0.55", "34 (5 O) 1.87 1.98 11.1 11.1 11.5 12.0 0.78", "35 (4 O) 1.83 1.91 11.5 11.6 11.9 12.1 0.21"], "mean_size_of_C_Q_MHz": {"all": {"r²SCAN": 13.6, "LAK": 13.6, "HSE06": 14.1, "semicore r²SCAN": 14.5}, "the 9 with 4 O": {"r²SCAN": 13.8, "LAK": 13.8, "HSE06": 14.3, "semicore r²SCAN": 14.8}, "the 3 with 5 O": {"r²SCAN": 13.0, "LAK": 13.1, "HSE06": 13.4, "semicore r²SCAN": 13.7}}}, "⁶⁷Zn": {"columns": "the atom (and its neighbours), its shortest and longest bonds in Å, C_Q in MHz in r²SCAN, LAK, HSE06 and semicore r²SCAN, and η in r²SCAN", "rows": ["36 (4 O) 1.88 2.14 -29.0 -29.4 -30.4 -29.6 0.52", "37 (4 O) 1.98 2.06 -18.9 -19.4 -19.9 -20.2 0.68", "38 (4 O) 1.93 1.99 25.2 25.7 25.4 26.5 0.25", "39 (3 O) 1.86 2.01 46.0 46.6 47.0 48.0 0.78", "40 (4 O) 1.90 2.08 17.3 17.7 17.8 -17.8 0.97", "41 (4 O) 1.92 2.02 17.4 17.8 17.9 17.8 0.45", "42 (4 O) 1.89 2.04 20.6 21.1 21.2 20.5 0.75", "43 (4 O) 1.91 2.07 18.6 19.0 19.3 18.7 0.90", "44 (5 O) 1.93 2.31 24.0 24.5 -24.6 24.6 0.97", "45 (4 O) 1.92 2.05 -17.9 -18.1 -18.7 -18.6 0.92", "46 (4 O) 1.96 2.07 18.5 19.0 18.9 19.4 0.68", "47 (4 O) 1.95 2.07 24.4 25.0 24.7 25.5 0.06", "48 (4 O) 1.95 2.05 -17.4 -17.7 -18.2 -18.5 0.64", "49 (4 O) 1.93 2.07 13.4 13.6 13.7 13.7 0.73", "50 (4 O) 1.96 2.06 -16.7 -17.0 -17.5 -16.8 0.57", "51 (4 O) 1.89 2.00 -19.4 -19.6 -20.3 -19.2 0.82", "52 (4 O) 1.86 2.03 25.1 25.7 25.6 25.4 0.85", "53 (4 O) 1.90 2.02 -19.4 -19.7 -20.3 -21.4 0.81", "54 (4 O) 1.90 2.04 22.5 22.9 22.9 23.4 0.57", "55 (6 O) 1.91 2.27 -26.0 -26.6 -26.9 -25.3 0.20", "56 (4 O) 1.94 2.02 21.0 21.4 21.4 22.4 0.54", "57 (4 O) 1.92 2.10 -24.6 -25.0 -25.7 -26.6 0.39", "58 (4 O) 1.90 2.03 26.5 26.9 26.9 26.9 0.55", "59 (4 O) 1.94 2.08 19.2 19.5 19.5 19.9 0.25", "60 (4 O) 1.92 2.06 12.7 12.8 12.9 13.7 0.51", "61 (4 O) 1.90 2.10 30.4 31.0 30.9 31.8 0.25", "62 (4 O) 1.93 2.01 24.7 25.3 25.0 25.4 0.35", "63 (4 O) 1.86 2.09 -27.7 -27.8 -29.0 -27.4 0.49", "64 (3 O) 1.88 1.99 49.2 50.3 50.1 51.8 0.47", "65 (4 O) 1.90 2.02 14.4 14.7 14.7 14.0 0.55", "66 (4 O) 1.90 2.06 38.3 38.9 38.6 39.4 0.33", "67 (4 O) 1.93 2.10 18.2 18.7 18.6 18.3 0.10", "68 (4 O) 1.94 2.14 -20.9 -21.2 -21.8 -22.6 0.85", "69 (4 O) 1.97 2.11 22.0 22.6 22.3 23.7 0.23", "70 (4 O) 1.96 2.02 21.4 21.8 21.4 22.9 0.19", "71 (5 O) 1.99 2.22 10.0 10.2 10.2 10.0 0.52"], "mean_size_of_C_Q_MHz": {"all": {"r²SCAN": 22.7, "LAK": 23.2, "HSE06": 23.3, "semicore r²SCAN": 23.5}, "the 31 with 4 O": {"r²SCAN": 21.4, "LAK": 21.8, "HSE06": 22.0, "semicore r²SCAN": 22.2}}}, "¹⁷O": {"columns": "the atom (and its neighbours), its shortest and longest bonds in Å, C_Q in MHz in r²SCAN, LAK, HSE06 and semicore r²SCAN, and η in r²SCAN", "rows": ["72 (In2Ga) 1.85 2.15 4.19 3.82 4.47 4.20 0.49", "73 (GaZn3) 1.90 2.11 -1.70 -1.65 -1.72 -1.69 0.64", "74 (In2GaZn) 1.95 2.49 2.95 2.85 3.09 2.96 0.93", "75 (In3Zn) 2.07 2.36 2.65 2.52 2.79 2.65 0.56", "76 (InZn2) 1.94 2.07 3.55 3.30 3.73 3.53 0.82", "77 (In2Zn) 1.98 2.12 4.93 4.63 5.11 4.91 0.45", "78 (In2Zn) 1.94 2.15 2.51 2.30 2.72 2.51 0.90", "79 (In2Zn) 1.92 2.09 4.95 4.52 5.24 4.96 0.75", "80 (In2Zn2) 1.92 2.41 -4.12 -3.96 -4.27 -4.08 0.47", "81 (In3) 2.04 2.18 5.09 4.61 5.45 5.09 0.58", "82 (Ga2Zn) 1.81 1.99 4.95 4.62 5.17 4.96 0.48", "83 (InZn3) 1.94 2.16 -1.83 1.73 1.92 -1.82 0.98", "84 (InGaZn2) 1.98 2.15 2.44 2.31 2.55 2.43 0.92", "85 (InGaZn) 1.83 2.08 3.37 3.14 3.52 3.37 0.47", "86 (In2GaZn) 1.92 2.19 1.09 1.10 1.12 1.09 0.83", "87 (In3Zn) 1.90 2.28 1.54 1.48 1.54 1.52 0.26", "88 (In2GaZn) 1.87 2.39 2.84 2.72 2.90 2.83 0.59", "89 (In2Zn) 1.93 2.14 4.57 4.41 4.71 4.56 0.53", "90 (In2GaZn) 1.87 2.21 1.70 1.67 1.67 1.71 0.93", "91 (In2GaZn) 1.98 2.30 -2.61 -2.43 -2.77 -2.62 0.76", "92 (InZn3) 1.90 2.20 -1.94 -1.84 -1.96 -1.93 0.54", "93 (InZn2) 1.88 2.06 5.20 4.87 5.39 5.20 0.69", "94 (In3Zn) 2.00 2.27 4.22 3.85 4.46 4.22 0.64", "95 (InGaZn2) 1.86 2.26 -2.05 -1.90 -2.22 -2.07 0.49", "96 (InZn4) 1.97 2.31 -1.75 -1.81 -1.67 -1.73 0.63", "97 (In2Zn2) 1.92 2.12 3.77 3.60 3.91 3.76 0.42", "98 (In2GaZn) 1.98 2.22 3.94 3.77 4.11 3.93 0.14", "99 (GaZn3) 1.85 2.06 -2.87 -2.77 -2.99 -2.88 0.64", "100 (InGaZn) 1.93 2.13 -2.88 -2.72 -3.07 -2.89 0.68", "101 (In2Zn2) 1.95 2.24 2.21 2.06 2.24 2.20 0.45", "102 (InZn3) 1.97 2.21 -3.52 -3.39 -3.66 -3.50 0.46", "103 (InGaZn2) 1.84 2.54 2.99 2.82 3.04 2.96 0.47", "104 (GaZn3) 1.87 2.10 -2.70 -2.55 -2.86 -2.71 0.55", "105 (In2Ga) 1.89 2.30 4.99 4.65 5.26 4.99 0.05", "106 (InZn3) 1.89 2.27 1.91 1.74 2.02 1.91 0.66", "107 (InZn3) 1.94 2.27 1.02 0.94 1.12 1.03 0.79", "108 (In3Zn) 2.01 2.26 2.18 2.08 2.29 2.18 0.30", "109 (In2Zn2) 1.95 2.26 -2.60 -2.39 -2.79 -2.60 0.88", "110 (In3Ga) 1.87 2.23 3.53 3.39 3.56 3.54 0.46", "111 (Zn4) 1.86 2.14 2.38 2.25 2.46 2.39 0.77", "112 (In2Zn) 1.92 2.11 5.59 5.31 5.82 5.59 0.34", "113 (InGaZn2) 1.91 2.21 5.03 4.65 5.30 5.03 0.77", "114 (Ga2Zn) 1.82 2.01 5.51 5.26 5.66 5.52 0.39", "115 (Ga2Zn) 1.88 1.96 5.02 4.70 5.21 5.04 0.32", "116 (In2Ga) 1.83 2.13 5.53 5.12 5.80 5.53 0.42", "117 (In2Zn2) 1.96 2.37 2.50 2.38 2.54 2.49 0.40", "118 (Ga2Zn) 1.84 2.15 -4.29 -4.12 -4.46 -4.30 0.57", "119 (In2GaZn) 1.96 2.25 1.67 1.59 1.71 1.65 0.73", "120 (In2Zn) 1.95 2.12 4.80 4.42 5.08 4.78 0.62", "121 (In2Zn2) 1.98 2.23 -2.54 -2.33 -2.79 -2.54 0.13", "122 (InZn3) 1.90 2.06 1.71 1.60 1.84 1.70 0.79", "123 (In2GaZn) 1.84 2.20 -1.70 -1.61 -1.80 -1.72 0.48", "124 (In2Zn2) 1.89 2.26 1.07 0.95 1.15 1.06 0.76", "125 (In2Zn2) 2.01 2.24 3.20 2.98 3.38 3.20 0.33", "126 (GaZn2) 1.86 1.92 4.27 3.98 4.44 4.27 0.25", "127 (GaZn3) 1.96 2.03 1.39 1.32 1.42 1.39 0.58", "128 (In2GaZn) 1.88 2.37 1.39 1.31 1.48 1.40 0.05", "129 (InZn3) 1.95 2.39 -2.29 -2.14 -2.37 -2.27 0.61", "130 (In2Zn2) 1.91 2.25 -1.73 -1.60 -1.89 -1.72 0.49", "131 (InZn3) 1.94 2.19 1.42 1.41 1.43 1.41 0.63", "132 (InGaZn) 1.79 2.13 4.67 4.34 4.88 4.66 0.71", "133 (In2Zn2) 1.88 2.22 3.25 3.05 3.41 3.26 0.41", "134 (InGaZn2) 1.87 2.24 -2.86 -2.75 -2.92 -2.87 0.28", "135 (In4) 2.15 2.28 0.94 0.87 1.00 0.92 0.37", "136 (InGaZn2) 1.93 2.13 1.88 1.85 1.90 1.88 0.86", "137 (In2Zn2) 1.99 2.22 -3.66 -3.47 -3.86 -3.63 0.33", "138 (Ga2Zn) 1.84 1.93 5.81 5.41 6.03 5.83 0.42", "139 (InZn2) 1.88 2.14 4.46 4.19 4.61 4.45 0.43", "140 (In2Zn) 1.97 2.10 4.32 4.05 4.54 4.30 0.57", "141 (In3Zn) 1.99 2.37 2.19 2.05 2.29 2.18 0.06", "142 (In2Ga) 1.84 2.17 5.20 4.87 5.41 5.20 0.21", "143 (In2GaZn) 1.82 2.63 -3.23 -3.07 -3.38 -3.24 0.91", "144 (InZn3) 1.92 2.13 -1.65 -1.50 -1.79 -1.65 0.82", "145 (In2Zn2) 1.96 2.25 2.74 2.56 2.93 2.73 0.61", "146 (In2Zn2) 1.90 2.30 -2.24 -2.10 -2.36 -2.24 0.75", "147 (InGa2Zn) 1.89 2.32 -1.83 -1.73 -1.94 -1.85 0.34", "148 (InGa2) 1.83 2.20 3.68 3.53 3.82 3.69 0.39", "149 (Zn4) 1.97 2.10 2.50 2.39 2.58 2.49 0.72", "150 (In2GaZn) 1.85 2.52 -3.67 -3.49 -3.84 -3.68 0.33", "151 (In3) 2.10 2.23 2.31 2.10 2.50 2.30 0.70", "152 (InGaZn2) 1.91 2.17 -2.53 -2.45 -2.66 -2.54 0.95", "153 (InZn2) 1.86 2.09 3.76 3.45 3.95 3.76 0.56", "154 (InZn3) 1.93 2.11 2.23 2.07 2.35 2.22 0.64", "155 (In2Zn) 1.96 2.14 -3.61 -3.45 -3.72 -3.59 0.72", "156 (In2Zn2) 1.92 2.28 1.69 1.65 1.73 1.67 0.63", "157 (Ga2Zn) 1.83 2.14 3.31 3.12 3.44 3.32 0.76", "158 (InZn2) 1.86 2.04 4.69 4.48 4.79 4.66 0.74", "159 (In2Zn2) 1.93 2.22 1.87 1.73 2.00 1.87 0.62", "160 (Ga2Zn) 1.82 1.94 5.16 4.82 5.37 5.18 0.39", "161 (Ga2Zn) 1.84 1.98 4.88 4.56 5.06 4.88 0.73"], "mean_size_of_C_Q_MHz": {"all": {"r²SCAN": 3.13, "LAK": 2.95, "HSE06": 3.27, "semicore r²SCAN": 3.13}, "the 32 with 3 metals": {"r²SCAN": 4.44, "LAK": 4.15, "HSE06": 4.64, "semicore r²SCAN": 4.44}, "the 57 with 4 metals": {"r²SCAN": 2.42, "LAK": 2.29, "HSE06": 2.53, "semicore r²SCAN": 2.42}}}, "run_times": ["r²SCAN ground state, with core levels and field gradients, in VASP (162 atoms): 637 s on 16 vCPUs (Intel Xeon).", "LAK ground state, with core levels and field gradients, in VASP (162 atoms): 962 s on 16 vCPUs (AMD EPYC).", "HSE06 ground state, with core levels and field gradients, in VASP (162 atoms): 2,185 s on 16 vCPUs (AMD EPYC).", "semicore r²SCAN ground state, with core levels and field gradients, in VASP (162 atoms): 1,633 s on 16 vCPUs (AMD EPYC)."]}